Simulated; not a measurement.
{"material": "Pm-3m SrTiO₃(110), distorted by relaxation, on P6₃/mmc Co(10-10)", "what": "A dielectric film's permittivity, and the inverse capacitance of its ideal interface, calculated in r²SCAN+rVV10", "check_against_measurements": "The interface capacitance from this method failed its check against measurements, so it is only an ideal, abrupt interface's and shouldn't be taken for a real device's. On six measured capacitors it did worse than guessing, being about 60 m²/F too low for two of amorphous Al₂O₃, for which sapphire stood in, and from 7 too low to 9 too high for the others. The permittivities were far better than guessing, but also missed the bars that were set beforehand: the static one through a few crystals with soft modes, and the electronic one narrowly.", "cell": {"method": "Both lattices are from r²SCAN+rVV10 in VASP, and the electrode is strained to fit the film. This is the pair's smallest fit, whose faces needn't be those that would grow. The learned potential PET-MAD, with D3's dispersion, relaxed 32 placings and chose the endings and how the two lie. The potential has no spin, so it held the electrode rigid, with stand-ins for any Fe or Co. r²SCAN+rVV10 in our DFT code then relaxed the stack to 0.01 eV/Å, within any symmetry that it nearly had, and with the electrode's last 3 Å held where that potential left it. In DFT the electrode started as a ferromagnet. It wasn't searched for unstable modes, and nothing tests whether the two would react.", "film": {"bulk_lattice_lengths_A": [3.902, 3.902, 3.902], "atoms": 120, "thickness_between_outer_atoms_A": 21.6, "plane_at_the_interface_before_relaxing": "3 O"}, "electrode": {"bulk_lattice_lengths_A": [2.466, 2.466, 4.003], "atoms": 70, "thickness_between_outer_atoms_A": 9.8, "plane_at_the_interface_before_relaxing": "7 Co", "strain_in_the_plane": "−2.5% and −4.1%"}, "shortest_distance_across": "1.81 Å, from the electrode's Co to the film's O"}, "warnings": ["Some of these results are doubtful; see the notes after them."], "with_frozen_ions": {"method": "r²SCAN+rVV10, with electrons and then holes drawn in by a charged sheet over the film. The ions are frozen.", "program": "our DFT code", "no_value": "The gate changed the filling of the film's own levels by more than our limit, which is 2% of the added carriers, with both electrons and holes. That says nothing of a real stack's leakage, since this functional's gaps are too narrow and the levels may belong to the film's cut faces."}, "bulk_crystal": {"method": "The dielectric response of the film's bulk crystal in r²SCAN+rVV10, along the film's normal, at 0 K and in a fixed cell", "program": "our DFT code", "known_error": "Against measurements, the electronic value was 5% too high on average (41 crystals). The static one was a median of 5% off (43), but up to 60% too high where a mode is soft, and over three times too high in rutile.", "why_null": "The crystal has an unstable mode at 0 K, and so no static permittivity.", "pressure_at_this_lattice_GPa": -0.8, "static_permittivity": null, "electronic_permittivity": 5.65}, "structure": {"about": "As relaxed above. The first 120 atoms are the film's.", "cell_in_the_plane_A": [[3.902, 0.0], [0.0, 16.555]], "symbols": "O Sr Ti O O O Sr Ti O O O Sr Ti O O O Sr Ti O O O Sr Ti O O O Sr Ti O O O Sr Ti O O O Sr Ti O O O Sr Ti O O O Sr Ti O O O Sr Ti O O O Sr Ti O O O Sr Ti O O O Sr Ti O O O Sr Ti O O O Sr Ti O O O Sr Ti O O O Sr Ti O O O Sr Ti O O O Sr Ti O O O Sr Ti O O O Sr Ti O O O Sr Ti O O O Sr Ti O O Co Co Co Co Co Co Co Co Co Co Co Co Co Co Co Co Co Co Co Co Co Co Co Co Co Co Co Co Co Co Co Co Co Co Co Co Co Co Co Co Co Co Co Co Co Co Co Co Co Co Co Co Co Co Co Co Co Co Co Co Co Co Co Co Co Co Co Co Co Co", "positions_A": "1.95 1.79 38.75; 0.00 2.96 37.72; 1.95 0.40 37.70; 0.00 16.55 37.81; 1.95 4.07 36.51; 1.95 1.32 36.14; 0.00 0.19 34.91; 1.95 3.01 34.99; 3.90 2.88 34.97; 1.95 1.62 33.46; 1.95 4.38 33.70; 0.00 2.96 32.22; 1.95 0.23 32.20; 0.00 0.13 32.20; 1.95 4.19 30.91; 1.95 1.43 30.73; 0.00 0.18 29.44; 1.95 2.96 29.47; 0.00 2.90 29.44; 1.95 1.61 27.98; 1.95 4.36 28.14; 0.00 2.94 26.72; 1.95 0.20 26.70; 0.00 0.15 26.68; 1.95 4.19 25.39; 1.95 1.43 25.20; 0.00 0.17 23.94; 1.95 2.95 23.97; 0.00 2.89 23.92; 1.95 1.62 22.40; 1.95 4.39 22.66; 3.90 2.93 21.26; 1.95 0.20 21.17; 0.00 16.67 21.16; 1.95 4.01 20.03; 1.95 1.21 19.53; 3.90 16.61 18.35; 1.95 2.96 18.55; 0.00 2.73 18.50; 1.95 4.47 17.47; 1.95 7.31 38.75; 0.00 8.48 37.72; 1.95 5.92 37.70; 0.00 5.51 37.81; 1.95 9.59 36.51; 1.95 6.84 36.14; 0.00 5.71 34.91; 1.95 8.53 34.99; 3.90 8.40 34.97; 1.95 7.14 33.46; 1.95 9.90 33.70; 0.00 8.48 32.22; 1.95 5.75 32.20; 0.00 5.65 32.20; 1.95 9.71 30.91; 1.95 6.95 30.73; 0.00 5.70 29.45; 1.95 8.48 29.47; 0.00 8.42 29.44; 1.95 7.12 27.98; 1.95 9.88 28.14; 0.00 8.45 26.72; 1.95 5.70 26.71; 0.00 5.66 26.68; 1.95 9.71 25.39; 1.95 6.94 25.20; 0.00 5.68 23.95; 1.95 8.45 23.98; 0.00 8.39 23.92; 1.95 7.13 22.40; 1.95 9.87 22.65; 3.90 8.44 21.25; 1.95 5.70 21.18; 0.00 5.64 21.13; 1.95 9.60 19.96; 1.95 6.81 19.55; 3.90 5.68 18.36; 1.95 8.49 18.52; 0.00 8.32 18.47; 1.95 10.01 17.27; 1.95 12.83 38.75; 0.00 14.00 37.72; 1.95 11.43 37.70; 0.00 11.03 37.81; 1.95 15.11 36.51; 1.95 12.36 36.14; 0.00 11.23 34.91; 1.95 14.05 34.99; 3.90 13.92 34.97; 1.95 12.65 33.46; 1.95 15.42 33.70; 0.00 14.00 32.22; 1.95 11.27 32.20; 0.00 11.17 32.20; 1.95 15.23 30.91; 1.95 12.47 30.73; 0.00 11.22 29.45; 1.95 14.00 29.46; 0.00 13.94 29.44; 1.95 12.64 27.98; 1.95 15.40 28.14; 0.00 13.98 26.72; 1.95 11.23 26.71; 0.00 11.18 26.68; 1.95 15.23 25.39; 1.95 12.47 25.22; 0.00 11.20 23.97; 1.95 13.99 23.98; 0.00 13.93 23.94; 1.95 12.64 22.44; 1.95 15.40 22.64; 0.00 13.98 21.28; 1.95 11.21 21.24; 0.00 11.14 21.19; 1.95 15.11 19.96; 1.95 12.27 19.62; 3.90 11.13 18.47; 1.95 13.91 18.60; 3.90 13.75 18.58; 1.95 15.15 17.18; 0.00 3.15 6.00; 1.95 1.97 6.74; 0.00 1.97 8.21; 1.95 0.79 8.95; 0.00 3.15 10.38; 1.95 1.97 11.17; 0.00 1.94 12.57; 1.95 0.77 13.33; 0.00 3.09 14.76; 1.95 1.90 15.45; 0.00 5.52 6.00; 1.95 4.34 6.74; 0.00 4.34 8.21; 1.95 3.15 8.95; 0.00 5.52 10.39; 1.95 4.34 11.14; 0.00 4.30 12.54; 1.95 3.16 13.35; 0.00 5.45 14.75; 1.95 4.26 15.67; 0.00 7.88 6.00; 1.95 6.70 6.74; 0.00 6.70 8.21; 1.95 5.52 8.95; 0.00 7.89 10.40; 1.95 6.71 11.18; 0.00 6.68 12.58; 1.95 5.48 13.33; 0.00 7.82 14.81; 1.95 6.64 15.41; 0.00 10.25 6.00; 1.95 9.07 6.74; 0.00 9.07 8.21; 1.95 7.88 8.95; 0.00 10.25 10.40; 1.95 9.08 11.17; 0.00 9.05 12.58; 1.95 7.89 13.39; 0.00 10.17 14.81; 1.95 8.96 15.69; 0.00 12.61 6.00; 1.95 11.43 6.74; 0.00 11.43 8.21; 1.95 10.25 8.95; 0.00 12.60 10.41; 1.95 11.44 11.23; 0.00 11.41 12.63; 1.95 10.24 13.46; 0.00 12.52 14.91; 1.95 11.37 15.75; 0.00 14.98 6.00; 1.95 13.80 6.74; 0.00 13.80 8.21; 1.95 12.61 8.95; 0.00 14.96 10.38; 1.95 13.79 11.19; 0.00 13.74 12.59; 1.95 12.62 13.48; 0.00 14.88 14.76; 1.95 13.71 15.74; 0.00 0.79 6.00; 1.95 16.16 6.74; 0.00 16.16 8.21; 1.95 14.98 8.95; 0.00 0.78 10.39; 1.95 16.15 11.15; 0.00 16.12 12.55; 1.95 14.97 13.40; 0.00 0.70 14.77; 1.95 16.14 15.58"}, "notes_on_the_results": {"warnings": ["In the film's middle, bonds have changed by 0.07 Å rms and the spacing by −0.2%. So it is no longer quite the named crystal."]}, "run_times": ["structure search with the learned potential PET-MAD and D3 (190 atoms): 381 s on 16 vCPUs (AMD EPYC).", "r²SCAN+rVV10 relaxation of the stack in our DFT code, with no result: 544 s on 32 vCPUs (AMD EPYC).", "r²SCAN+rVV10 relaxation of the stack in our DFT code (190 atoms): 2,639 s on 60 vCPUs (Intel Xeon).", "r²SCAN+rVV10 gating of the stack with frozen ions in our DFT code, 2 runs (190 atoms): 1,682 to 2,769 s each on 60 vCPUs (AMD EPYC, Intel Xeon).", "r²SCAN+rVV10 dielectric response of the bulk crystal in our DFT code (5 atoms): 20 s on 16 vCPUs (AMD EPYC)."]}